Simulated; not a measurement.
{"formula": "KLuCoO3", "space_group": "Cmcm", "property": "orbital make-up of the electronic states", "method": {"name": "r²SCAN+U (U = 2.3 eV on Co), with Löwdin's projections of the states", "program": "our DFT code", "known_error": "In our tests on eleven compounds of Cr to Ni, VASP's U, which acts on other orbitals than our DFT code's, gave the d states 1 to 9 points more of the valence edge, in one made the lowest empty state another band's, and moved the d states' centre up by up to 0.4 eV and the anion's p down by up to 0.6 in the five where those were compared, while another choice of orbitals often changes a share by 10 to 60% of itself."}, "notes": ["Our DFT code projects the states on free atoms' orbitals, made orthogonal by Löwdin's method, and our own script averages over energy, so counts and shares are approximate.", "A shell's centre is the mean energy of the middle 80% of its filled states, over all its element's atoms, and its marks are the means around their 10% and 90% points. Its count includes its share of the bonds, so a formally empty shell has one too.", "What a shell has below the lowest energy that is counted, as in the 2s bands of N, O and F, is left out, so its count can be short.", "Energies are from the valence-band top, and states are counted down to −12 eV, or −17 for K 3p. A shell may have gaps between its marks, so its centre is a mean and needn't be a level. Weight in a distant band can pull a mark far out, and the centre too.", "The U lowers the filled states of the shell that it acts on and raises the empty ones, so these figures depend on its size.", "The shares of the highest filled and the lowest empty state are means over any states that are degenerate with them. Those within 0.3 eV can differ, since a flatter band nearby can outweigh that state.", "The rest of the states lies in shells that aren't named, such as most elements' outer s, or in no orbital, as between the atoms. Most metals' empty p shells aren't projected on, so their neighbours' counts and shares take in part of that weight.", "The d shell of Lu is wide enough to take in part of the neighbours' states, so its weight in the filled states can be too high.", "r²SCAN puts Lu's filled 4f levels too high, so their centre is too shallow, and their share of the highest filled states can be too high.", "These states are calculated without spin–orbit coupling, which would split Lu 4f.", "The remaining notes are on the crystal's structure and ground state.", "In our tests on oxides, the gap in r²SCAN with a U missed measured ones by 0.5 eV on average, and was about as often too wide as too narrow.", "r²SCAN+U can choose the wrong magnetic order, or give one to a crystal that really has none."], "caution": "The crystal's structure or ground state is in some doubt; see the notes after the results.", "structure": {"cell": {"a": 3.453, "b": 12.22, "c": 8.942}, "sites": [["K", "4c", 0, 0.2825, 0.25], ["Lu", "4a", 0, 0, 0], ["Co", "4c", 0, 0.5548, 0.25], ["O", "4c", 0, 0.9657, 0.25], ["O", "8f", 0, 0.3892, 0.5507]], "relaxed_in": "r²SCAN+U (U = 2.3 eV on Co)", "starting_structure": "a calculated one from the Open Quantum Materials Database"}, "values": {"filled_shells": {"K 3p": {"electrons_per_atom": 6.0, "centre_eV": -13.45, "lower_mark_eV": -13.7, "upper_mark_eV": -13.3}, "Lu 5d": {"electrons_per_atom": 1.3, "centre_eV": -3.43, "lower_mark_eV": -5.1, "upper_mark_eV": -1.6}, "Lu 4f": {"electrons_per_atom": 14.0, "centre_eV": -2.63, "lower_mark_eV": -3.0, "upper_mark_eV": -2.1}, "Co 3d": {"electrons_per_atom": 7.2, "centre_eV": -3.3, "lower_mark_eV": -5.4, "upper_mark_eV": -0.6}, "O 2p": {"electrons_per_atom": 5.1, "centre_eV": -2.83, "lower_mark_eV": -4.9, "upper_mark_eV": -0.8}}, "shares_within_0.3_eV_of_the_valence_band_top_percent": {"O 2p": 50, "Co 3d": 44, "Lu 4f": 3, "Lu 5d": 1, "the rest": 2}, "shares_within_0.3_eV_of_the_conduction_band_bottom_percent": {"Co 3d": 73, "Lu 5d": 14, "O 2p": 9, "the rest": 4}, "shares_of_the_highest_filled_state_percent": {"O 2p": 50, "Co 3d": 44, "Lu 4f": 4, "the rest": 1}, "shares_of_the_lowest_empty_state_percent": {"Co 3d": 71, "Lu 5d": 18, "O 2p": 10, "the rest": 2}}, "ground_state": {"method": "r²SCAN+U", "program": "our DFT code", "energy_above_hull_meV_per_atom": 120, "magnetic_order": "antiferromagnetic"}, "notes_on_the_results": {"notes": ["The highest energy at which K 3p holds most of the states is −13.26 eV, and the next band begins 7.60 eV above that.", "The remaining notes are on the crystal's structure and ground state.", "The electrons with a U may settle in several states, and this is the lowest that a search found in this cell."]}, "run_times": {"this_property": ["Our DFT code, r²SCAN+U single point with density of states (24 atoms, 48 k-points, 567-point k-mesh for the density of states, spin-polarised): 3.6 min on 16 vCPUs (Intel Xeon)."]}}